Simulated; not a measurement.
{"formula": "Hf5NbN6", "space_group": "C2/m", "property": "relaxed structure and formation energy", "method": {"name": "r²SCAN", "program": "dft", "known_error": "On compounds other than oxides and halides in our tests, it missed measured formation enthalpies by 0.06 eV per atom and volumes by 1.6% on average. Its competing phases and elements may have used any of our builds. Put on one zero, their energies agreed within 0.13 meV per atom in nine of ten, but about one magnetic run in fifty ended in another state."}, "notes": ["A learned potential took the relaxation's first steps, and DFT finished it. No distortion of lower symmetry was looked for, except any that an order of spins or orbitals brings, so the crystal may be unstable against one.", "The values with spin–orbit coupling rest on a further run, with no atom moved. All the others leave it out.", "The hull is built from a list of measured and predicted phases of these elements, in the same method. Most of those were relaxed by a learned potential and then loosely by DFT, which in a few left the potential's cell as it was.", "In our tests the cohesive energies of 22 transition metals missed by 0.4 eV per atom on average, and a compound carries its elements' errors in proportion.", "The states at the Fermi level are averaged over about 0.1 eV.", "A label such as Hf1 counts that element's sites, in the structure's order.", "The formation energy is relative to hcp Hf, bcc Nb and N₂ molecules.", "Our list of phases has no other structure of this formula, so none was compared."], "values": {"formation_energy_eV_per_atom": -1.779, "energy_above_hull_meV_per_atom": 43, "cohesive_energy_eV_per_atom": 7.36, "band_gap_eV": 0.0, "states_at_fermi_level_per_eV_per_atom": 0.26, "unenhanced_sommerfeld_coefficient_mJ_per_K2_per_mol_of_atoms": 0.61, "density_g_per_cm3": 12.89, "volume_Å3_per_atom": 11.48, "magnetic_order": "none", "formation_energy_with_spin_orbit_eV_per_atom": -1.774, "band_gap_with_spin_orbit_eV": 0.0, "states_at_fermi_level_with_spin_orbit_per_eV_per_atom": 0.26, "dimensions_of_bonding": 3, "is_polar": false, "nearest_neighbours_Å": {"Hf–N": 2.2, "Nb–N": 2.3}, "neighbours": {"Hf1": "6 N (2 at 2.20 and 4 at 2.27 Å), 10 Hf (4 at 3.17, 4 at 3.18 and 2 at 3.25 Å) and 2 Nb at 3.20 Å [HfN₆ octahedron, angles 87 to 93°]", "Hf2": "6 N (2 at 2.23, 2 at 2.24 and 2 at 2.26 Å), 10 Hf at 3.09 to 3.25 Å and 2 Nb at 3.16 Å [HfN₆ octahedron, angles 87 to 94°]", "Hf3": "6 N (2 at 2.24, 2 at 2.25 and 2 at 2.26 Å), 9 Hf (3 at 3.18, 4 at 3.20 and 2 at 3.21 Å) and 3 Nb (2 at 3.19 and 1 at 3.20 Å) [HfN₆ octahedron]", "Nb": "6 N (2 at 2.30 and 4 at 2.33 Å) and 12 Hf (4 at 3.16, 4 at 3.19 and 4 at 3.20 Å) [NbN₆ octahedron]", "N1": "5 Hf (1 at 2.20 and 4 at 2.24 Å) and 1 Nb at 2.30 Å", "N2": "5 Hf at 2.23 to 2.27 Å and 1 Nb at 2.33 Å"}, "lowest_mixture_of_other_formulas": [{"formula": "HfN", "space_group": "P6_3/mmc", "share_of_atoms": 0.833, "formation_energy_eV_per_atom": -1.918, "structure_is_from": "OQMD"}, {"formula": "NbN", "space_group": "P-62m", "share_of_atoms": 0.167, "formation_energy_eV_per_atom": -1.338, "structure_is_by_analogy": true}], "energy_above_that_mixture_meV_per_atom": 43}, "structure": {"cell": {"a": 5.534, "b": 9.577, "c": 5.505, "beta": 109.23}, "sites": [["Hf", "2a", 0, 0, 0], ["Hf", "4g", 0, 0.3389, 0], ["Hf", "4h", 0, 0.166, 0.5], ["Nb", "2d", 0, 0.5, 0.5], ["N", "4i", 0.2411, 0, 0.7525], ["N", "8j", 0.2429, 0.1721, 0.244]], "relaxed_in": "r²SCAN", "before_relaxation": {"source": "a calculated one from the Alexandria database", "space_group": "C2/m", "cell": {"a": 5.552, "b": 9.596, "c": 5.531, "beta": 109.38}, "sites": [["Hf", "2a", 0, 0, 0], ["Hf", "4g", 0, 0.3378, 0], ["Hf", "4h", 0, 0.1666, 0.5], ["Nb", "2d", 0, 0.5, 0.5], ["N", "4i", 0.2422, 0, 0.753], ["N", "8j", 0.2432, 0.1716, 0.2439]]}}, "notes_on_the_results": {"notes": ["Through their 6 N, Hf1 and Hf2 each share edges with 10 Hf and 2 Nb, and corners with 4 Hf (Hf–N–Hf 175 to 177°) and 2 Nb. Through its 6 N, Hf3 shares edges with 9 Hf and 3 Nb, and corners with 6 Hf (Hf–N–Hf 175 to 177°). Through its 6 N, Nb shares edges with 12 Hf, and corners with 6 Hf.", "The HfN in the mixture lies 39 meV per atom below a measured form, which is in space group Fm-3m (COD 1539063).", "The relaxed crystal is itself among the listed phases, one from Alexandria.", "No lower state came from starting with parallel or opposed spins."]}, "run_times": {"relaxation_and_ground_state": ["The learned potential PET-MAD, first guess at the structure, which DFT may not use (12 atoms): 10 s on 4 vCPUs (Intel Xeon).", "r²SCAN single point, 5 runs (12 atoms): from 15 s (294 k-points, light settings) to 19 s (288 k-points, light settings) on 4 vCPUs (AMD EPYC), summing to 85 s.", "r²SCAN single point, 8 runs: from 11 s (12 atoms, 294 k-points, spin-polarised, light settings) to 32 s (24 atoms, 147 k-points, spin-polarised, light settings) on 16 vCPUs (AMD EPYC), summing to 2.6 min.", "r²SCAN relaxation, 2 runs (12 atoms): 15 s (288 k-points, 6 steps) and 24 s (9×9×9 k-mesh, 4 steps) on 16 vCPUs (AMD EPYC).", "r²SCAN single point with band energies (12 atoms, 288 k-points, bands at 476 k-points): 17 s on 16 vCPUs (AMD EPYC).", "r²SCAN single point with density of states (12 atoms, 135 k-points, 1,080-point k-mesh for the density of states): 16 s on 16 vCPUs (AMD EPYC).", "r²SCAN+SOC single point with density of states (12 atoms, 135 k-points, 1,080-point k-mesh for the density of states): 58 s on 16 vCPUs (AMD EPYC).", "Together these used 83 vCPU-minutes."]}}